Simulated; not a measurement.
{"formula": "Ba2Sr6RhAu", "space_group": "Fm-3m", "property": "magnetic ground state among collinear orders", "method": {"name": "r²SCAN", "program": "dft", "known_error": "On metals with no moment on V to Ni or in an f shell in our tests, it told rightly whether a magnet has a net moment or is an antiferromagnet in 4 of 7, gave moments to 7 of 18 that have no magnetic order, and made weak magnets' moments several times too large. Its competing phases and elements may have used any of our builds. Put on one zero, their energies agreed within 0.13 meV per atom in nine of ten, but about one magnetic run in fifty ended in another state."}, "notes": ["The moments are spins alone, and a site's is that within a sphere whose radius is about 0.4 of its atom's shortest bond.", "The values with spin–orbit coupling rest on a further run, with no atom moved and the spins started along c. All the others leave it out.", "r²SCAN can give a metal moments that are too large, or that the real one lacks, and can choose the wrong order."], "caution": "Some of these results are doubtful; see the notes after them.", "values": {"magnetic_order": "ferromagnetic", "kind_of_order_is_decided_in_this_method": true, "net_moment_μB_per_formula_unit": 0.7, "magnetisation_T": 0.018, "site_moments_μB": {"Ba": 0.1, "Rh": 0.09}, "spin_polarisation_at_fermi_level_percent": -30, "with_spin_orbit": {"sizes_of_spin_moments_μB": {"Ba": 0.15, "Rh": 0.19}, "net_spin_moment_μB_per_formula_unit": 1.08}, "without_it_on_the_same_k_points": {"sizes_of_spin_moments_μB": {"Ba": 0.14, "Rh": 0.18}, "net_spin_moment_μB_per_formula_unit": 1.03}, "list_of_orders": [{"order": "parallel spins", "energy_meV_per_magnetic_atom": 0}, {"order": "no moments", "energy_meV_per_magnetic_atom": 32}]}, "structure": {"cell": {"a": 12.304}, "sites": [["Ba", "8c", 0.25, 0.25, 0.25], ["Sr", "24e", 0.2427, 0, 0], ["Rh", "4a", 0, 0, 0], ["Au", "4b", 0.5, 0.5, 0.5]], "relaxed_in": "r²SCAN", "starting_structure": "a calculated one from the Alexandria database"}, "ground_state": {"method": "r²SCAN", "program": "dft", "energy_above_hull_meV_per_atom": 29}, "notes_on_the_results": {"notes": ["By their coarse meshes of k-points, the list's energies can be several meV off.", "The polarisation is averaged over about 0.1 eV, and is negative since it favours the minority spin.", "This is the lowest state found from four collinear starts. The list's distances and energies, per Rh, are from rougher runs with fewer k-points, on the structure relaxed from parallel spins. With the two compared states relaxed and with the full k-points, the best other state lies 14.9 meV per Rh higher. Most of the moment lies outside the spheres of the atoms that count as magnetic, so these energies aren't couplings between those atoms' spins.", "Its states at the Fermi level have no value with spin–orbit coupling, since the ground state and the further runs with it and without it don't all have the same net moment, which may or may not be the coupling's doing."]}}